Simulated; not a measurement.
{"formula": "FePdP6", "space_group": "C2/m", "property": "plasma frequency and Fermi velocity", "method": {"name": "r²SCAN", "program": "The DFT code and BoltzTraP2 26.3.1", "known_error": "In our tests on 28 metals, its plasma frequencies missed the measured ones by 13% in the median and were mostly too high, most of all in the magnets Fe and FeSn, at 1.7 and 2.6 times the measured."}, "notes": ["BoltzTraP2 interpolated the bands from 632 irreducible k-points. The sums over the Fermi surface are at 300 K, without spin–orbit coupling. The plasma frequency is Drude's, unscreened. All electrons are taken to have one mean free path λ, which isn't calculated. Correlations that make electrons heavier are left out.", "The remaining notes are on the crystal's structure and ground state.", "r²SCAN puts the magnetic metals Cr, Fe and Co too low in energy beside many of their compounds, so one that has been made can seem unstable, most of all where that element is among its competing phases."], "caution": "Some of these results are doubtful; see the notes after them.", "structure": {"cell": {"a": 11.12, "b": 7.895, "c": 7.911, "beta": 134.63}, "sites": [["Fe", "4e", 0.25, 0.25, 0], ["Pd", "4f", 0.25, 0.25, 0.5], ["P", "4i", 0.1364, 0, 0.2739], ["P", "4i", 0.1464, 0, 0.9891], ["P", "8j", 0.0144, 0.3526, 0.6557], ["P", "8j", 0.1469, 0.3581, 0.1336]], "relaxed_in": "r²SCAN", "starting_structure": "a calculated one from the Alexandria database"}, "values": {"plasma_frequency_eV": 1.06, "rms_fermi_velocity_1e5_m_per_s": 3.83, "resistivity_times_mean_free_path_1e-16_ohm_m2": 181, "lowest_plasma_frequency_eV": 0.79, "highest_plasma_frequency_eV": 1.27, "resistivity_times_mean_free_path_along_best_axis_1e-16_ohm_m2": 131, "resistivity_times_mean_free_path_along_worst_axis_1e-16_ohm_m2": 331}, "ground_state": {"method": "r²SCAN", "program": "dft", "energy_above_hull_meV_per_atom": 24, "magnetic_order": "none"}, "notes_on_the_results": {"notes": ["The plasma frequency is 1.27 eV at 4° from the normal to the ab plane, 1.06 along b and 0.79 at 4° from a, with a root mean square of 1.06. On their own k-mesh, these sums have 0.045 states per eV and atom at the Fermi level.", "The resistivity times λ is 131 × 10⁻¹⁶ Ω m² at 10° from the normal to the ab plane, 169 along b and 331 at 10° from a, with a harmonic mean of 181.", "In this method it has few carriers, whose number rests on a slight overlap of the bands, so these figures are only rough."]}, "run_times": {"this_property": ["r²SCAN single point with band energies, 5 runs (16 atoms, 192 k-points): from 12 s (bands at 86 k-points) to 34 s (bands at 632 k-points) on 16 vCPUs (AMD EPYC), summing to 1.9 min.", "BoltzTraP2, band interpolation and Boltzmann transport, 3 runs (16 atoms, 4 bands): from 3 s (86 irreducible k-points) to 4 s (632 irreducible k-points) on 4 vCPUs (AMD EPYC), summing to 11 s.", "Together these used 30 vCPU-minutes."]}}